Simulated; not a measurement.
{"formula": "HfAu2", "space_group": "I4/mmm", "property": "relaxed structure and ground state", "method": {"name": "rev-vdW-DF2", "program": "VASP 6.6.1", "in_general": "The crystal is relaxed with density functional theory in VASP, a plane-wave PAW code, using rev-vdW-DF2, a nonlocal van der Waals functional, with spin. DFT starts from a learned potential's guess (PET-MAD or PET-OMat) where that lies near the starting structure, and from the starting structure too where the guess goes far. A few collinear magnetic orders are tried wherever a moment survives, and the relaxation keeps the starting symmetry unless such an order lowers it. All this is at 0 K, for perfectly ordered crystals, without zero-point energy, spin–orbit coupling or a Hubbard U. VASP gives the energies, forces and stresses, and our own optimiser moves the atoms and the cell, with the stress corrected for the finite cutoff."}, "structure": {"cell": {"a": 3.549, "c": 8.725}, "sites": [["Hf", "2a", 0, 0, 0], ["Au", "4e", 0, 0, 0.3329]], "relaxed_in": "rev-vdW-DF2", "starting_structure": "a calculated one from the Materials Project", "before_relaxation": {"space_group": "I4/mmm", "cell": {"a": 3.546, "c": 8.713}, "sites": [["Hf", "2a", 0, 0, 0], ["Au", "4e", 0, 0, 0.3326]]}}, "values": {"volume_Å3_per_atom": 18.32, "density_g_per_cm3": 17.29, "formation_energy_eV_per_atom": -0.599, "band_gap_eV": 0.0, "magnetic_order": "none"}, "notes_on_the_results": {"notes": ["Relaxed HfAu₂: space group I4/mmm, 3 atoms in the primitive cell, 18.32 Å³ per atom, 17.29 g/cm³", "Neighbours: Hf has 10 Au at 2.90 Å and 4 Hf at 3.55 Å. Au has 5 Au (4 at 2.90 and 1 at 2.92 Å) and 5 Hf at 2.90 Å.", "Formation energy: −0.599 eV per atom, from hcp Hf (space group P6_3/mmc) and fcc Au (space group Fm-3m).", "Magnetism: no moments. No lower state came from starting with parallel spins.", "Band gap (rev-vdW-DF2): none, so it is a metal. The density of states at the Fermi level, averaged over about 0.1 eV, is 0.56 per eV per atom."]}, "run_times": {"this_calculation": ["VASP, rev-vdW-DF2 single point, 3 runs (3 atoms, light settings): from 24 s (512 k-points) to 39 s (75 k-points, spin-polarised) on 16 vCPUs, summing to 99 s.", "The learned potential PET-OMat, finite-difference Hessian to precondition DFT's relaxation, 2 runs (3 atoms): 8 to 9 s each on 4 vCPUs (Intel Xeon).", "VASP, rev-vdW-DF2 relaxation, 2 runs (3 atoms, 3 steps): 73 s (400 k-points) and 2.1 min (1,944 k-points) on 16 vCPUs.", "VASP, rev-vdW-DF2 single point with band energies (3 atoms, 864 k-points, bands at 184 k-points): 53 s on 16 vCPUs (Intel Xeon).", "Together these used 96 vCPU-minutes."]}}